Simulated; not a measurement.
{"formula": "AgCoCrF6", "space_group": "P-31c", "property": "band gap", "method": {"name": "HSE06, without phonons or spin–orbit coupling", "program": "dft", "known_error": "In our tests on 44 magnetic insulators of 3d metals, HSE06 missed the measured gap, mostly an edge of absorption, by 0.7 eV on average, and was usually too wide."}, "notes": ["The least direct gap is taken within one spin.", "Excitations within a partly filled d shell can absorb light far below this gap.", "The remaining notes are on the crystal's structure and ground state.", "r²SCAN+U can choose the wrong magnetic order, or give one to a crystal that really has none."], "caution": "The crystal's structure or ground state is in some doubt; see the notes after the results.", "structure": {"cell": {"a": 5.287, "c": 10.243}, "sites": [["Ag", "2b", 0, 0, 0], ["Co", "2c", "1/3", "2/3", 0.25], ["Cr", "2d", "2/3", "1/3", 0.25], ["F", "12i", 0.0185, 0.373, 0.6481]], "relaxed_in": "r²SCAN+U (U = 2.3 eV on Co and 1 eV on Cr)", "starting_structure": "a calculated one from the Alexandria database"}, "values": {"band_gap_eV": 4.71, "gap_type": "between opposite spins", "valence_top_at": "M", "conduction_bottom_at": "Γ", "least_direct_gap_eV": 4.8, "least_direct_gap_at": "Γ", "sizes_of_the_largest_moments_within_atomic_spheres_μB": {"Co": 2.66, "Cr": 2.44}}, "ground_state": {"method": "r²SCAN+U", "program": "dft", "energy_above_hull_meV_per_atom": 29, "band_gap_eV": 3.18, "magnetic_order": "ferromagnetic", "kind_of_order_is_decided_in_this_method": false}, "notes_on_the_results": {"notes": ["The valence top is in the minority spin, and the conduction bottom in the other.", "The remaining notes are on the crystal's structure and ground state.", "The magnetic order is undecided, since the lowest states are too close to rank with confidence.", "The gap depends on the order: in r²SCAN+U and on the same k-points, another state, with opposed spins and no net moment, has a gap that is 0.14 eV wider."]}, "run_times": {"this_property": ["HSE06 single point with band energies (18 atoms, 32 k-points, bands at 2 k-points, spin-polarised): 60 s on 16 vCPUs (AMD EPYC)."]}}